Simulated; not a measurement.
{"formula": "Pd13Tl9", "space_group": "P-3m1", "property": "plasma frequency and Fermi velocity", "method": {"name": "r²SCAN", "program": "The DFT code and BoltzTraP2 26.3.1", "known_error": "In our tests on 28 metals, its plasma frequencies missed the measured ones by 13% in the median and were mostly too high, most of all in the magnets Fe and FeSn, at 1.7 and 2.6 times the measured."}, "notes": ["BoltzTraP2 interpolated the bands from 1103 irreducible k-points. The sums over the Fermi surface are at 300 K, without spin–orbit coupling. The plasma frequency is Drude's, unscreened. All electrons are taken to have one mean free path λ, which isn't calculated. Correlations that make electrons heavier are left out."], "values": {"plasma_frequency_eV": 3.22, "rms_fermi_velocity_1e5_m_per_s": 4.91, "resistivity_times_mean_free_path_1e-16_ohm_m2": 25.6, "lowest_plasma_frequency_eV": 3.13, "highest_plasma_frequency_eV": 3.39, "resistivity_times_mean_free_path_along_best_axis_1e-16_ohm_m2": 24.9, "resistivity_times_mean_free_path_along_worst_axis_1e-16_ohm_m2": 25.9}, "structure": {"cell": {"a": 9.062, "c": 5.71}, "sites": [["Pd", "1a", 0, 0, 0], ["Pd", "3e", 0.5, 0, 0], ["Pd", "3f", 0.5, 0, 0.5], ["Pd", "6i", 0.1591, 0.8409, 0.2468], ["Tl", "1b", 0, 0, 0.5], ["Tl", "2d", "1/3", "2/3", 0.2518], ["Tl", "6i", 0.193, 0.807, 0.7538]], "relaxed_in": "r²SCAN", "starting_structure": "a measured one from the Crystallography Open Database"}, "ground_state": {"method": "r²SCAN", "program": "dft", "energy_above_hull_meV_per_atom": 21, "magnetic_order": "none"}, "notes_on_the_results": {"notes": ["The plasma frequency is 3.13 eV in the ab plane and 3.39 along c, with a root mean square of 3.22. On their own k-mesh, these sums have 0.30 states per eV and atom at the Fermi level.", "The resistivity times λ is 25.9 × 10⁻¹⁶ Ω m² in the ab plane and 24.9 along c, with a harmonic mean of 25.6."]}, "run_times": {"this_property": ["r²SCAN single point with band energies, 10 runs (22 atoms, 144 k-points): from 15 s (bands at 69 k-points) to 2.2 min (bands at 552 k-points) on 16 vCPUs (AMD EPYC), summing to 12 min.", "BoltzTraP2, band interpolation and Boltzmann transport, 5 runs (22 atoms): from 3 s (8 bands, 31 irreducible k-points) to 10 s (10 bands, 1,103 irreducible k-points) on 4 vCPUs (Intel Xeon), summing to 29 s.", "Together these used 3.3 vCPU-hours."]}}